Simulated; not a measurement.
{"formula": "La3LuSe6", "space_group": "Pnnm", "property": "relaxed structure and ground state", "method": {"name": "LDA", "program": "dft", "in_general": "The crystal is relaxed with density functional theory in a plane-wave PAW code, using LDA, the local density approximation, with spin. DFT starts from a learned potential's guess (PET-MAD or PET-OMat) where that lies near the starting structure, and from the starting structure too where the guess goes far. A few collinear magnetic orders are tried wherever a moment survives, and the relaxation keeps the starting symmetry unless such an order lowers it. All this is at 0 K, for perfectly ordered crystals, without zero-point energy, spin–orbit coupling, a Hubbard U or long-range dispersion forces.", "caveats": ["Its PAW files were made for PBE, and in tests two programs' LDA formation energies typically differed by 0.01 eV per atom, and by 0.02 in oxides."]}, "values": {"volume_Å3_per_atom": 25.51, "density_g_per_cm3": 6.94, "formation_energy_eV_per_atom": -2.013, "band_gap_eV": 0.11, "least_direct_gap_eV": 0.11, "magnetic_order": "none"}, "structure": {"cell": {"a": 14.4, "b": 17.294, "c": 4.097}, "sites": [["La", "4g", 0.2483, 0.0992, 0], ["La", "4g", 0.3214, 0.8483, 0], ["La", "4g", 0.449, 0.283, 0], ["Lu", "2a", 0, 0, 0], ["Lu", "2c", 0, 0.5, 0], ["Se", "4g", 0.1023, 0.2438, 0], ["Se", "4g", 0.128, 0.8917, 0], ["Se", "4g", 0.1863, 0.7103, 0], ["Se", "4g", 0.1877, 0.4765, 0], ["Se", "4g", 0.409, 0.5776, 0], ["Se", "4g", 0.4745, 0.1054, 0]], "relaxed_in": "LDA", "starting_structure": "a measured one from the Crystallography Open Database", "before_relaxation": {"space_group": "Pnnm", "cell": {"a": 14.62, "b": 17.574, "c": 4.154}, "sites": [["La", "4g", 0.2483, 0.0998, 0], ["La", "4g", 0.3191, 0.8488, 0], ["La", "4g", 0.4509, 0.2814, 0], ["Lu", "2a", 0, 0, 0], ["Lu", "2c", 0, 0.5, 0], ["Se", "4g", 0.105, 0.2457, 0], ["Se", "4g", 0.1255, 0.8902, 0], ["Se", "4g", 0.1866, 0.7102, 0], ["Se", "4g", 0.1875, 0.4764, 0], ["Se", "4g", 0.4091, 0.5785, 0], ["Se", "4g", 0.4767, 0.1051, 0]]}}, "measured": ["Measured at 193 K: a = 14.620 Å, b = 17.574 Å and c = 4.154 Å (Jin et al., Inorganic Chemistry, 2007; COD 4338937). The relaxed volume is 4.4% smaller. In the measured cell, the relaxed fractional coordinates put every atom within 0.06 Å of its measured place."], "notes_on_the_results": {"notes": ["Relaxed La₃LuSe₆: space group Pnnm, 40 atoms in the primitive cell, 25.51 Å³ per atom, 6.94 g/cm³", "Neighbours: La1 has 8 Se at 2.96 to 3.27 Å [1 more Se at 3.99 Å]. La2 has 7 Se at 2.88 to 3.08 Å. La3 has 8 Se at 2.99 to 3.16 Å. Lu1 has 6 Se (2 at 2.63 and 4 at 2.78 Å) [LuSe₆ octahedron, angles 85 to 95°]. Lu2 has 6 Se (2 at 2.73 and 4 at 2.77 Å) [LuSe₆ octahedron, angles 84 to 96°]. Se1 and Se3 have 5 La at 2.94 to 3.27 Å. Se2 has 1 Lu at 2.63 Å and 3 La (1 at 2.88 and 2 at 2.99 Å). Se4 has 1 Lu at 2.73 Å and 4 La (2 at 3.02 and 2 at 3.09 Å). Se5 and Se6 have 2 Lu at 2.77 to 2.78 Å and 3 La at 3.05 to 3.26 Å. The shortest La–Lu distance is 3.97 Å.", "Formation energy: −2.013 eV per atom, from double hcp La (space group P6_3/mmc), hcp Lu (space group P6_3/mmc) and trigonal Se (space group P3_121).", "Magnetism: no moments survive from a start with parallel spins.", "Band gap (LDA): 0.11 eV, direct, at Γ."]}, "run_times": {"this_calculation": ["The learned potential PET-MAD, first guess at the structure, which DFT may not use (40 atoms): 10 s on 4 vCPUs (AMD EPYC).", "LDA single point, 3 runs (40 atoms): from 26 s (12 k-points, light settings) to 66 s (10 k-points, spin-polarised) on 4 vCPUs (AMD EPYC), summing to 2.4 min.", "LDA single point, 2 runs (40 atoms): 55 s (48 k-points) and 58 s (60 k-points) on 16 vCPUs (Intel Xeon).", "LDA relaxation (40 atoms, 16 k-points, 6 steps): 28 s on 16 vCPUs (AMD EPYC).", "LDA single point with band energies, 2 runs (40 atoms, 24 k-points): 28 s (bands at 4 k-points) and 2.8 min (bands at 48 k-points) on 16 vCPUs.", "Together these used 1.7 vCPU-hours."]}}